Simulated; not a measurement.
{"material": "TaIr on 4H-SiC(000-1)", "family": "contacts to silicon carbide", "design": {"semiconductor": "4H-SiC", "face": "(000-1)", "contact": "TaIr"}, "name": "TaIr on 4H-SiC(000-1)", "semiconductor": "4H-SiC", "semiconductor_face": "(000-1)", "contact": "TaIr", "contact_structure": "relaxed from COD 1523600", "contact_space_group": "Pmma", "spin": "none, so any magnetic order is left out", "terminating_element": null, "segregated_element": null, "method": "Periodic cells of alternating semiconductor and contact, each with two interfaces and its own orientation of the contact, which takes the strain. The learned potential PET-MAD chose each cell's endings and arrangement. Our DFT code then relaxed all but the semiconductor's middle in r²SCAN (PAW, 480 eV). A barrier joins r²SCAN's Fermi level to the bulk's HSE06 band edges through the electrostatic potential in that middle, with spin–orbit coupling in the valence edge. It is the named face's, and the interface energy is the mean of that face's and the opposite one's. The interface energy is against the bulk semiconductor and the strained contact, whose strain energy is the learned potential's, at the chemical potentials given, and against the pure element for any added atoms. A relaxation has settled once its forces are under 0.12 eV/Å and the next step promises under 0.03 eV, or once they are under 0.35 eV/Å and two steps have gained under 0.03 eV.", "check_against_measurements": {"summary": "This method failed its comparison with measurements on such contacts. Against 8 published barriers of cleanly laid or reacted contacts on bare 6H-SiC, it was 0.39 eV off (root mean square), and 0.18 eV too high on average. Seven more, on oxygen-covered 3C-SiC, were 0.71 eV too low. Over all 15, the difference between two contacts was 0.51 eV off, which is worse than the 0.41 eV of predicting none, and had the right sign in only 12 of 23 pairs that differ by 0.2 eV or more. Most compounds, and interface energies, are unchecked. The calculated gaps are 0.11 to 0.14 eV under the measured ones in Hara's thesis (Kyoto University). So these values are this method's, and aren't known to be a real contact's.", "properties": {}}, "notes": ["with one cell, the barrier is that of the arrangement found, and another search could give a different one", "on this polar face the barrier is rough, as the potential's slope in the semiconductor's middle is followed in a straight line to the face", "every interface is clean and at 0 K; the search lets the outer 3 to 4 Å of each crystal mix, which for a reactive metal can take up most or all of the contact, as that may be only 11 Å thick", "the search is short and can miss the lowest arrangement, and the barriers have no image lowering or band bending", "the k-mesh is shifted to leave out the zone's centre, so states at a band's very edge aren't sampled; a negative barrier means that the Fermi level lies in the band, and its size is rough", "VASP supplied the band edges' small steps from the k-mesh to the true extrema, and the spin–orbit shift", "the search could add or remove outer atoms, so the element that meets the contact needn't be the one that usually ends this face"], "electron_barrier_eV": 0.93, "hole_barrier_eV": 2.21, "hse06_band_gap_eV": 3.14, "interface_energy_J_per_m2": 1.14, "values_are": "means over the cells", "cells_without_a_result": 0, "barrier_standard_error_eV": 0.27, "barrier_standard_error_is": "from the 0.27 eV by which such a contact's cells usually scatter", "chemical_potentials_against_the_elements_eV": {"Si": -0.36, "C": -0.36, "Ta": -0.64, "Ir": -0.64}, "cells": [{"contact_face": "(100)", "contact_strains_percent": [-4.4, -6.9], "area_angstrom2": 24.6, "formula": "C24Ir12Si27Ta11", "electron_barrier_eV": 0.93, "hole_barrier_eV": 2.21, "interface_energy_J_per_m2": 1.14, "rough_electron_barrier_at_the_opposite_face_eV": 1.19, "k_mesh": [6, 6, 1], "largest_force_eV_per_angstrom": 0.095, "relaxation_settled": true, "thickest_mixed_layer_angstrom": 0.0, "contact_atoms": 23, "contact_atoms_over_3.6_angstrom_from_the_semiconductors": 16, "structure_from_the_learned_potential": {"lattice_angstrom": [[4.614, 2.664, 0.0], [-4.614, 2.664, 0.0], [-1.652, -2.101, 36.657]], "species": ["Ta", "Ta", "Ir", "Ir", "Ir", "Ir", "Ta", "Ta", "Si", "Si", "Si", "C", "C", "C", "Si", "Si", "Si", "C", "C", "C", "Si", "Si", "Si", "C", "C", "C", "Si", "Si", "Si", "C", "C", "C", "Si", "Si", "Si", "C", "C", "C", "Si", "Si", "Si", "C", "C", "C", "Si", "Si", "Si", "C", "C", "C", "Si", "Si", "Si", "C", "C", "C", "Si", "Si", "Si", "Ir", "Ir", "Ta", "Ir", "Ta", "Ta", "Ir", "Ta", "Ta", "Ir", "Ir", "Ir", "Ir", "Ta", "Ta"], "cartesian_positions_angstrom": [[0.598, 4.04, -15.485], [2.919, 2.731, -15.466], [0.564, 1.418, -14.909], [-1.781, 2.759, -14.827], [-0.577, 4.767, -12.981], [1.693, 3.389, -12.962], [-0.629, 2.082, -12.644], [-2.904, 3.426, -12.355], [1.527, 2.777, -10.484], [4.514, 2.612, -10.473], [-1.512, 2.648, -10.253], [1.509, 0.907, -9.867], [3.069, 3.536, -9.719], [0.005, 3.562, -9.715], [1.524, 0.896, -7.923], [3.073, 3.541, -7.851], [0.005, 3.557, -7.849], [0.005, 1.77, -7.257], [-3.075, 1.794, -7.26], [-1.555, 4.427, -7.255], [0.007, 1.777, -5.352], [1.54, 4.454, -5.358], [-1.544, 4.44, -5.352], [1.538, 0.892, -4.716], [-1.539, 0.893, -4.729], [0.003, 3.558, -4.73], [1.538, 0.888, -2.832], [-1.538, 0.888, -2.832], [0.0, 3.552, -2.832], [-1.538, 2.664, -2.209], [0.0, 0.0, -2.209], [1.538, 2.664, -2.209], [-1.538, 2.664, -0.315], [0.0, 0.0, -0.315], [1.538, 2.664, -0.315], [1.538, 0.888, 0.315], [-1.538, 0.888, 0.315], [0.0, 3.552, 0.315], [1.538, 0.888, 2.203], [-1.538, 0.888, 2.203], [0.0, 3.552, 2.203], [0.0, 1.776, 2.826], [1.538, 4.44, 2.826], [-1.538, 4.44, 2.826], [0.001, 1.777, 4.715], [1.536, 4.443, 4.715], [-1.541, 4.441, 4.715], [1.538, 0.888, 5.364], [-1.54, 0.891, 5.351], [-0.004, 3.552, 5.352], [-0.004, 3.549, 7.228], [-1.538, 0.891, 7.226], [-3.071, 3.546, 7.246], [4.609, 2.66, 7.856], [1.538, 2.667, 7.854], [-1.531, 2.657, 7.888], [4.554, 2.693, 9.708], [1.485, 2.699, 9.708], [-1.435, 2.604, 9.766], [-3.118, 1.814, 11.253], [3.017, 1.787, 11.253], [0.16, 1.68, 11.662], [-2.68, 3.313, 13.592], [2.0, 3.304, 13.881], [-0.333, 4.604, 13.847], [-0.35, 2.013, 14.126], [-1.64, 2.321, 16.286], [0.705, 0.942, 16.224], [2.993, 2.295, 16.815], [0.693, 3.623, 16.505], [-0.44, 1.65, 18.601], [-2.792, 2.921, 18.632], [1.784, 2.978, 19.228], [-0.524, 4.316, 19.191]]}, "structure_relaxed_in_r2scan": {"lattice_angstrom": [[4.614, 2.664, 0.0], [-4.614, 2.664, 0.0], [-1.748, -1.612, 36.644]], "species": ["Ta", "Ta", "Ir", "Ir", "Ir", "Ir", "Ta", "Ta", "Si", "Si", "Si", "C", "C", "C", "Si", "Si", "Si", "C", "C", "C", "Si", "Si", "Si", "C", "C", "C", "Si", "Si", "Si", "C", "C", "C", "Si", "Si", "Si", "C", "C", "C", "Si", "Si", "Si", "C", "C", "C", "Si", "Si", "Si", "C", "C", "C", "Si", "Si", "Si", "C", "C", "C", "Si", "Si", "Si", "Ir", "Ir", "Ta", "Ir", "Ta", "Ta", "Ir", "Ta", "Ta", "Ir", "Ir", "Ir", "Ir", "Ta", "Ta"], "cartesian_positions_angstrom": [[0.594, 4.065, -15.507], [2.923, 2.774, -15.494], [0.566, 1.453, -14.897], [-1.801, 2.803, -14.858], [-0.566, 4.808, -12.993], [1.695, 3.406, -12.954], [-0.634, 2.129, -12.682], [-2.897, 3.449, -12.262], [1.51, 2.825, -10.502], [4.467, 2.614, -10.502], [-1.47, 2.63, -10.258], [1.516, 0.906, -9.91], [3.054, 3.53, -9.686], [0.01, 3.59, -9.685], [1.528, 0.897, -7.93], [3.073, 3.54, -7.838], [0.012, 3.565, -7.838], [0.008, 1.775, -7.251], [-3.07, 1.798, -7.244], [-1.551, 4.428, -7.244], [0.007, 1.774, -5.354], [1.54, 4.453, -5.351], [-1.547, 4.434, -5.351], [1.536, 0.89, -4.71], [-1.537, 0.888, -4.725], [0.001, 3.554, -4.725], [1.538, 0.888, -2.832], [-1.538, 0.888, -2.832], [0.0, 3.552, -2.832], [-1.538, 2.664, -2.209], [0.0, 0.0, -2.209], [1.538, 2.664, -2.209], [-1.538, 2.664, -0.315], [0.0, 0.0, -0.315], [1.538, 2.664, -0.315], [1.538, 0.888, 0.315], [-1.538, 0.888, 0.315], [0.0, 3.552, 0.315], [1.538, 0.888, 2.203], [-1.538, 0.888, 2.203], [0.0, 3.552, 2.203], [0.0, 1.776, 2.826], [1.538, 4.44, 2.826], [-1.538, 4.44, 2.826], [-0.003, 1.757, 4.719], [1.539, 4.429, 4.719], [-1.545, 4.429, 4.72], [1.535, 0.872, 5.365], [-1.542, 0.873, 5.365], [-0.003, 3.535, 5.326], [-0.006, 3.527, 7.194], [-1.544, 0.862, 7.263], [-3.082, 3.525, 7.264], [4.606, 2.618, 7.856], [1.518, 2.644, 7.862], [-1.529, 2.647, 7.866], [4.6, 2.374, 9.728], [1.285, 2.757, 9.73], [-1.278, 2.76, 9.736], [-2.846, 1.882, 11.237], [2.806, 1.883, 11.255], [0.007, 1.368, 11.607], [-2.673, 3.382, 13.574], [2.01, 3.415, 13.808], [-0.346, 4.759, 14.341], [-0.311, 2.172, 13.948], [-1.571, 2.613, 16.206], [0.892, 1.474, 16.158], [3.146, 2.699, 16.731], [0.796, 4.027, 16.825], [-0.321, 2.009, 18.619], [-2.632, 3.352, 18.614], [1.902, 3.401, 19.27], [-0.409, 4.711, 19.219]]}}], "notes_on_the_results": {"notes": ["the chemical potentials given are in the middle of the range that the two crystals allow; the search could add or remove atoms at those, as if from a reservoir, and the interface energy includes what that gained; had the two crystals been their only source, with pure elements left over, the same cells would give about 1.7 J/m², or less if those elements reacted in turn"]}, "run_times": ["structure search with the learned potential PET-MAD (74 atoms): 581 s on 16 vCPUs (AMD EPYC).", "r²SCAN relaxation in our DFT code (74 atoms): 239 s on 16 vCPUs (AMD EPYC).", "r²SCAN single point in our DFT code (74 atoms): 129 s on 16 vCPUs (AMD EPYC)."]}